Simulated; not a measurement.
{"formula": "BaEu2PtO5", "space_group": "P-4b2", "property": "lattice thermal conductivity", "of": {"temperature_K": 600}, "method": {"name": "the phonons' Boltzmann equation with three-phonon, four-phonon and isotope scattering but none by electrons or spins, and wave-like tunnelling between branches, on forces from r²SCAN", "program": "The DFT code, phono3py 4.13 and FourPhonon 1.3, with our own scripts for the force constants", "known_error": "In our tests near 300 K, some in PBEsol, crystals that were too anharmonic for this method or had imaginary modes came out at 0.3 to 4 times the measured value."}, "notes": ["The supercells' electrons are smeared by 0.2 eV, which weakens any anomaly that comes from the Fermi surface.", "Wavevectors q are in the reciprocal axes of the conventional cell.", "The values leave out spin–orbit coupling.", "The remaining notes are on the crystal's structure and ground state.", "r²SCAN can make the volume of a compound of divalent Eu 5% too small. It also binds trivalent Eu too weakly, by about 0.6 eV for each Eu atom beyond its usual error, in our test against measurement.", "r²SCAN can choose the wrong magnetic order in a metal."], "caution": "Some of these results are doubtful; see the notes after them.", "values": {"conductivity_W_per_m_K": null}, "structure": {"cell": {"a": 6.7, "c": 5.905}, "sites": [["Ba", "2a", 0, 0, 0], ["Eu", "4h", 0.1767, 0.6767, 0.5], ["Pt", "2c", 0, 0.5, 0], ["O", "2b", 0, 0, 0.5], ["O", "8i", 0.1392, 0.3571, 0.2495]], "relaxed_in": "r²SCAN", "starting_structure": "a measured one from the Crystallography Open Database"}, "ground_state": {"method": "r²SCAN", "program": "dft", "energy_above_hull_meV_per_atom": 0, "magnetic_order": "ferromagnetic"}, "notes_on_the_results": {"notes": ["The conductivity isn't settled, since at 600 K the calculated widths of its phonons are on average 8.7% of their frequencies, and we trust this perturbation theory only up to 8%. The fitted force constants give no imaginary phonon.", "The solution itself came to 1.28 W/(m K), as a mean over directions. That and the figures below may be far off, and count as no values. In our tests, crystals that were too anharmonic mostly came out at 0.4 to 0.9 times their measured conductivities, but CuI at 4 times. The force constants were fitted to the forces in 78 randomly displaced supercells, without the long-range forces of Born charges, which need a gap.", "By direction, the solution came to 1.14 W/(m K) in the plane of a and b, and 1.57 along c.", "The forces are those of the ferromagnetic state that was calculated, at 0 K. Heat that the spins carry is left out, and so is their scattering of phonons. That scattering would lower the lattice's part, above all where the spins are disordered. In r²SCAN the crystal has no gap, or one of under 0.1 eV. Heat that electrons carry, which is most of a good metal's, is left out, and so is their scattering of phonons. In our test, InAs, InSb and black phosphorus, whose calculated gaps are under 0.1 eV, came within 13% of their measured conductivities. Cu, TiC and θ-TaN came within 15% of the lattice's part in published calculations that have that scattering, but W was 4 times as high. Al was about 2 to 3.5 times as high as published even without it. TiN, HfN, TaC and NbC, which were checked for their high values, were 4 to 9 times as high as published lattice parts.", "The heat capacity is 2.70 MJ/(m³ K). In displacements as large as classical thermal motion's, the cubic forces are 24% of the harmonic ones. The strongest bonds set that figure, which says little of a loosely held atom. Over all the modes, most of which carry little heat, the phonons' widths are on average 8.7% of their frequencies. Four-phonon collisions make 19% of the scattering of those that carry the heat.", "Half of the heat is carried by phonons below 57 cm⁻¹, and nine tenths below 273, in a spectrum that reaches 653 and whose widest gap runs from 372 to 582. Half is carried by free paths of over 2.8 nm, in modes that hold 1.7% of the heat capacity. Half is carried by phonons that are faster than 2.2 km/s, and half by those that live longer than 1.5 ps. These medians follow whichever modes still carry the heat, so more scattering can raise them.", "By frequency, in steps of 50 cm⁻¹ from zero, the shares of the heat are 43, 24, 10, 7, 4, 5 and 4%, with 4% above 350. By branch, counted from the lowest at each wavevector, the first 6 carry 15, 21, 21, 3, 2 and 1%, and the other 48 together 37%.", "These are the 8 modes with the largest shares of the heat on this mesh of 441 wavevectors, each with its number of equivalent wavevectors, its frequency, speed and lifetime, and their joint share: branch 3 at q = (0, 0, 1/9), ×2, 32 cm⁻¹, 4.9 km/s, 16 ps, 5.7%; branch 3 at q = (1/7, 0, 0), ×4, 32 cm⁻¹, 4.3 km/s, 6.3 ps, 4.2%; branch 3 at q = (1/7, 0, 1/9), ×8, 43 cm⁻¹, 4.3 km/s, 3.9 ps, 4.1%; branch 2 at q = (1/7, 0, 1/9), ×8, 25 cm⁻¹, 2.6 km/s, 7.9 ps, 3.0%; branch 2 at q = (1/7, 0, 0), ×4, 19 cm⁻¹, 2.5 km/s, 11 ps, 2.5%; branch 3 at q = (1/7, 1/7, 1/9), ×8, 53 cm⁻¹, 3.8 km/s, 3.0 ps, 2.3%; branch 3 at q = (1/7, 1/7, 0), ×4, 45 cm⁻¹, 4.0 km/s, 4.0 ps, 2.0%; branch 1 at q = (1/7, 0, 1/9), ×8, 24 cm⁻¹, 2.4 km/s, 5.8 ps, 1.9%. The modes nearest Γ also stand for the longer waves that the mesh misses, so their shares, and those of the lowest frequencies, depend on the mesh. The four-phonon rates are sampled at random, so the lifetime and share of a mode that is scattered mostly that way can be far off.", "It would be 17% higher without four-phonon scattering, the same with one isotope of each element, and the same by relaxation times, which treat every collision as resisting the flow. Tunnelling between modes gives 40% of it, or 0.51 W/(m K), which is left out of the shares of the heat above. Our own correction for the longest sound waves, which phono3py's mesh samples poorly, gives 7% of the conductivity. In grains of 100 nm, whose walls scatter every phonon, it is 1.21 W/(m K), or 95% as much. That includes 0.51 W/(m K) of tunnelling, which was calculated again with the walls' scattering added to the modes' widths. Of the heat in those grains, tunnelling aside, half is carried below 64 cm⁻¹ and nine tenths below 284, and the lowest three branches carry 53%. With tunnelling, the conductivity within such a grain is 1.09 W/(m K) along a, 1.09 along b and 1.45 along c. Tunnelling isn't calculated again for the mean values without four-phonon scattering and with one isotope of each element, but is held at 0.51 W/(m K).", "By the fitted force constants, the lowest optical mode at Γ is 64 cm⁻¹, moving the atoms mostly perpendicular to c, with 48% of its kinetic energy on Pt, 22% on Eu, 15% on Ba and 15% on O; and the lowest mode of the waves that double the cell, at X, is 54 cm⁻¹, moving the atoms mostly perpendicular to c, with 40% of its kinetic energy on Eu, 27% on Ba and 25% on Pt. A mode can be low because its atoms are heavy, so these shares needn't show which atom is held most loosely.", "At 600 K its phonons are strongly damped. Heat then also shifts their frequencies, which is left out, and can change the value by a third or more.", "A separate calculation of its harmonic spectrum, by frozen waves, found no imaginary mode at its own wavevectors.", "The remaining notes are on the crystal's structure and ground state.", "The crystal's structure is within 0.1 Å of space group P4/mbm.", "Its Eu has a moment of about 6 μB, which marks it as trivalent, or nearly so. The real trivalent ion has no moment in its ground state, since its orbital moment, which is left out here, cancels its spin. r²SCAN also puts its one empty majority-spin 4f level at or just above the Fermi level, which closes any real gap or makes it far too narrow.", "r²SCAN puts europium's filled 4f states too high, which often closes a gap, and then makes its magnetic order unreliable. In that functional the crystal's electrons nearly fill whole bands, so the real one may well be a semiconductor."]}, "run_times": {"this_property": ["Drawing of randomly displaced supercells: 2 s on 4 vCPUs (AMD EPYC).", "r²SCAN single point, 82 runs (spin-polarised): from 79 s (54 atoms, 24 k-points) to 14 min (90 atoms, 36 k-points) on 16 vCPUs (AMD EPYC), summing to 4.0 h.", "phono3py and FourPhonon, phonon Boltzmann transport with three-phonon scattering and randomly sampled four-phonon processes, after a fit of force constants to given forces (18 atoms, 441 three-phonon q-points): 3.0 min on 16 vCPUs (AMD EPYC).", "Together these used 64 vCPU-hours."]}}